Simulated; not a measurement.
{"material": "amorphous Ca₀.₆Hf₀.₄O₁.₄ on 4H-SiC", "family": "amorphous insulators on GaN and silicon carbide", "design": {"channel": "4H-SiC", "host": "Ca", "guest": "Hf", "share": 0.4, "nitrogen": 0}, "what": "one periodic stack of amorphous Ca₀.₆Hf₀.₄O₁.₄ and 4H-SiC(0001), with two interfaces", "formula": "Ca24Hf16C120H24O68Si120", "method": "Quenched from the melt with the learned potential PET-MAD, and partly relaxed in r²SCAN with the channel's inner planes held. The barriers use this stack's line-up, HSE06 edges for the channel, and dielectric-dependent PBE0 edges for the vibrating glass. The channel is two mirrored halves, whose backs are capped with hydrogen and face each other across a gap.", "check_against_measurements": {"summary": "Barriers for holes were compared with 18 photoemission values from three groups, mostly of simple oxides on GaN. A change of insulator within one group's values was 0.63 eV off, against 1.03 eV for predicting no change, but among the metal oxides alone it was hardly better than predicting no change. Barriers for electrons failed the same check (1.6 eV off, no better than no change), and oxynitrides, the interface's own dipole and the other properties are unchecked.", "properties": {"barrier for holes": {"bar": "missed, with an error in a change of 0.63 eV, where 0.5 was allowed and predicting no change gives 1.03", "least_change_taken_as_resolved": "0.65 eV"}}, "failed": {"barrier for electrons": "an error in a change of 1.63 eV, against a bar of 0.50 and 1.60 for predicting no change"}}, "known_limit": "Against 12 measured cases on GaN and SiC, ten of this method's conduction edges were within about 0.8 eV, as often high as low. MgO's was about 3 eV too low, and that of an oxide of Al and Ti 1.5 eV too high. So a change in the barrier for electrons between insulators was no better than predicting none.", "caveats": ["By our own rule, a cell is partly crystallised if its cations' strongest Bragg peak is over half a perfect crystal's. Glassy ones have 0.15 to 0.4 of it, and some lie between.", "The hybrid's gaps of these glasses can miss those of real films by about 2 eV either way. Silica's is 9.9 eV against a measured 8.9 (Afanas'ev and Stesmans, 2000), and MgO's barriers on GaN are 2.3 eV for holes and 0.1 for electrons, against a measured 1.2 and 2.8 (Supardan and colleagues, 2019)."], "quench_ps": 13.8, "partly_crystallised": false, "strongest_bragg_peak_of_the_cations": 0.315, "barriers_ev": {"electrons": 1.459, "holes": 1.36}, "r2scan_gap_at_one_k_point_ev": 1.816, "largest_force_left_ev_angstrom": 0.086, "structure_from_learned_potential": {"lattice_angstrom": [[9.228, 5.328, 0.0], [-9.228, 5.328, 0.0], [0.0, 0.0, 47.082]], "sites_fractional": [["Si", 0.9984, 0.5019, 0.5837], ["Si", 0.1669, 0.8381, 0.5842], ["Si", 0.9992, 0.9997, 0.583], ["Si", 0.1702, 0.3349, 0.5842], ["Si", 0.334, 0.6702, 0.5826], ["Si", 0.3349, 0.1702, 0.5843], ["Si", 0.5023, 0.504, 0.5762], ["Si", 0.6684, 0.837, 0.5816], ["Si", 0.4988, 0.9987, 0.5824], ["Si", 0.6696, 0.338, 0.5815], ["Si", 0.8348, 0.6683, 0.5825], ["Si", 0.8324, 0.1676, 0.5833], ["C", 0.1665, 0.669, 0.57], ["C", 0.3342, 0.0032, 0.5698], ["C", 0.168, 0.1681, 0.5697], ["C", 0.3333, 0.5029, 0.5687], ["C", 0.5004, 0.834, 0.5683], ["C", 0.5004, 0.3346, 0.5685], ["C", 0.67, 0.6707, 0.5682], ["C", 0.834, 0.0022, 0.5688], ["C", 0.6653, 0.1677, 0.5691], ["C", 0.8349, 0.5028, 0.5683], ["C", 0.0001, 0.8337, 0.5689], ["C", 0.0022, 0.3358, 0.5702], ["Si", 0.1663, 0.6672, 0.5294], ["Si", 0.333, 0.0005, 0.5293], ["Si", 0.1665, 0.1665, 0.5294], ["Si", 0.3325, 0.5003, 0.5282], ["Si", 0.4999, 0.8337, 0.5285], ["Si", 0.4996, 0.3326, 0.5282], ["Si", 0.6678, 0.6678, 0.5279], ["Si", 0.8337, 0.0008, 0.5289], ["Si", 0.6664, 0.1666, 0.5289], ["Si", 0.8344, 0.5007, 0.5286], ["Si", 0.0004, 0.8333, 0.529], ["Si", 0.0003, 0.3336, 0.5296], ["C", 0.1667, 0.5, 0.5153], ["C", 0.3333, 0.8333, 0.5153], ["C", 0.1667, 1.0, 0.5153], ["C", 0.3333, 0.3333, 0.5153], ["C", 0.5, 0.6667, 0.5153], ["C", 0.5, 0.1667, 0.5153], ["C", 0.6667, 0.5, 0.5153], ["C", 0.8333, 0.8333, 0.5153], ["C", 0.6667, 1.0, 0.5153], ["C", 0.8333, 0.3333, 0.5153], ["C", 0.0, 0.6667, 0.5153], ["C", 0.0, 0.1667, 0.5153], ["Si", 0.1667, 0.5, 0.4751], ["Si", 0.3333, 0.8333, 0.4751], ["Si", 0.1667, 1.0, 0.4751], ["Si", 0.3333, 0.3333, 0.4751], ["Si", 0.5, 0.6667, 0.4751], ["Si", 0.5, 0.1667, 0.4751], ["Si", 0.6667, 0.5, 0.4751], ["Si", 0.8333, 0.8333, 0.4751], ["Si", 0.6667, 1.0, 0.4751], ["Si", 0.8333, 0.3333, 0.4751], ["Si", 0.0, 0.6667, 0.4751], ["Si", 0.0, 0.1667, 0.4751], ["C", 0.1667, 0.6667, 0.4617], ["C", 0.3333, 0.0, 0.4617], ["C", 0.1667, 0.1667, 0.4617], ["C", 0.3333, 0.5, 0.4617], ["C", 0.5, 0.8333, 0.4617], ["C", 0.5, 0.3333, 0.4617], ["C", 0.6667, 0.6667, 0.4617], ["C", 0.8333, 0.0, 0.4617], ["C", 0.6667, 0.1667, 0.4617], ["C", 0.8333, 0.5, 0.4617], ["C", 0.0, 0.8333, 0.4617], ["C", 0.0, 0.3333, 0.4617], ["Si", 0.1667, 0.6667, 0.4216], ["Si", 0.3333, 0.0, 0.4216], ["Si", 0.1667, 0.1667, 0.4216], ["Si", 0.3333, 0.5, 0.4216], ["Si", 0.5, 0.8333, 0.4216], ["Si", 0.5, 0.3333, 0.4216], ["Si", 0.6667, 0.6667, 0.4216], ["Si", 0.8333, 0.0, 0.4216], ["Si", 0.6667, 0.1667, 0.4216], ["Si", 0.8333, 0.5, 0.4216], ["Si", 0.0, 0.8333, 0.4216], ["Si", 0.0, 0.3333, 0.4216], ["C", 1.0, 0.5, 0.4084], ["C", 0.1667, 0.8333, 0.4084], ["C", 0.0, 0.0, 0.4084], ["C", 0.1667, 0.3333, 0.4084], ["C", 0.3333, 0.6667, 0.4084], ["C", 0.3333, 0.1667, 0.4084], ["C", 0.5, 0.5, 0.4084], ["C", 0.6667, 0.8333, 0.4084], ["C", 0.5, 1.0, 0.4084], ["C", 0.6667, 0.3333, 0.4084], ["C", 0.8333, 0.6667, 0.4084], ["C", 0.8333, 0.1667, 0.4084], ["Si", 1.0, 0.5, 0.3681], ["Si", 0.1667, 0.8333, 0.3681], ["Si", 0.0, 0.0, 0.3681], ["Si", 0.1667, 0.3333, 0.3681], ["Si", 0.3333, 0.6667, 0.3681], ["Si", 0.3333, 0.1667, 0.3681], ["Si", 0.5, 0.5, 0.3681], ["Si", 0.6667, 0.8333, 0.3681], ["Si", 0.5, 1.0, 0.3681], ["Si", 0.6667, 0.3333, 0.3681], ["Si", 0.8333, 0.6667, 0.3681], ["Si", 0.8333, 0.1667, 0.3681], ["C", 0.1667, 0.6667, 0.3547], ["C", 0.3333, 0.0, 0.3547], ["C", 0.1667, 0.1667, 0.3547], ["C", 0.3333, 0.5, 0.3547], ["C", 0.5, 0.8333, 0.3547], ["C", 0.5, 0.3333, 0.3547], ["C", 0.6667, 0.6667, 0.3547], ["C", 0.8333, 0.0, 0.3547], ["C", 0.6667, 0.1667, 0.3547], ["C", 0.8333, 0.5, 0.3547], ["C", 0.0, 0.8333, 0.3547], ["C", 0.0, 0.3333, 0.3547], ["H", 0.1667, 0.6667, 0.332], ["H", 0.3333, 0.0, 0.332], ["H", 0.1667, 0.1667, 0.332], ["H", 0.3333, 0.5, 0.332], ["H", 0.5, 0.8333, 0.332], ["H", 0.5, 0.3333, 0.332], ["H", 0.6667, 0.6667, 0.332], ["H", 0.8333, 0.0, 0.332], ["H", 0.6667, 0.1667, 0.332], ["H", 0.8333, 0.5, 0.332], ["H", 0.0, 0.8333, 0.332], ["H", 0.0, 0.3333, 0.332], ["Si", 0.9943, 0.5052, 0.0019], ["Si", 0.1676, 0.8345, 0.9983], ["Si", 0.9992, 0.0008, 0.0067], ["Si", 0.163, 0.3378, 0.999], ["Si", 0.3361, 0.6672, 0.0018], ["Si", 0.3371, 0.1699, 0.9978], ["Si", 0.5011, 0.4999, 0.9992], ["Si", 0.6641, 0.8321, 0.9989], ["Si", 0.4957, 0.9957, 0.0], ["Si", 0.6621, 0.3294, 0.9986], ["Si", 0.8265, 0.6661, 0.9998], ["Si", 0.8336, 0.1723, 0.9991], ["C", 0.1668, 0.6693, 0.0133], ["C", 0.3306, 0.0008, 0.0125], ["C", 0.1669, 0.1699, 0.0115], ["C", 0.3323, 0.4976, 0.0131], ["C", 0.5012, 0.834, 0.0142], ["C", 0.499, 0.3336, 0.0132], ["C", 0.6635, 0.6676, 0.0137], ["C", 0.8323, 0.0023, 0.0122], ["C", 0.6646, 0.1641, 0.0127], ["C", 0.8266, 0.4999, 0.0137], ["C", 0.9999, 0.833, 0.0125], ["C", 0.9984, 0.3369, 0.0135], ["Si", 0.1671, 0.6677, 0.0536], ["Si", 0.3332, 0.0003, 0.053], ["Si", 0.1677, 0.1681, 0.0535], ["Si", 0.3333, 0.4994, 0.0534], ["Si", 0.5005, 0.8334, 0.0538], ["Si", 0.5003, 0.3335, 0.0531], ["Si", 0.6653, 0.666, 0.0534], ["Si", 0.8323, 0.0003, 0.0538], ["Si", 0.6662, 0.1665, 0.053], ["Si", 0.831, 0.4993, 0.0535], ["Si", 0.0003, 0.8327, 0.0539], ["Si", 0.9997, 0.3343, 0.0535], ["C", 0.1667, 0.5, 0.0667], ["C", 0.3333, 0.8333, 0.0667], ["C", 0.1667, 1.0, 0.0667], ["C", 0.3333, 0.3333, 0.0667], ["C", 0.5, 0.6667, 0.0667], ["C", 0.5, 0.1667, 0.0667], ["C", 0.6667, 0.5, 0.0667], ["C", 0.8333, 0.8333, 0.0667], ["C", 0.6667, 1.0, 0.0667], ["C", 0.8333, 0.3333, 0.0667], ["C", 0.0, 0.6667, 0.0667], ["C", 0.0, 0.1667, 0.0667], ["Si", 0.1667, 0.5, 0.107], ["Si", 0.3333, 0.8333, 0.107], ["Si", 0.1667, 1.0, 0.107], ["Si", 0.3333, 0.3333, 0.107], ["Si", 0.5, 0.6667, 0.107], ["Si", 0.5, 0.1667, 0.107], ["Si", 0.6667, 0.5, 0.107], ["Si", 0.8333, 0.8333, 0.107], ["Si", 0.6667, 1.0, 0.107], ["Si", 0.8333, 0.3333, 0.107], ["Si", 0.0, 0.6667, 0.107], ["Si", 0.0, 0.1667, 0.107], ["C", 0.1667, 0.6667, 0.1204], ["C", 0.3333, 0.0, 0.1204], ["C", 0.1667, 0.1667, 0.1204], ["C", 0.3333, 0.5, 0.1204], ["C", 0.5, 0.8333, 0.1204], ["C", 0.5, 0.3333, 0.1204], ["C", 0.6667, 0.6667, 0.1204], ["C", 0.8333, 0.0, 0.1204], ["C", 0.6667, 0.1667, 0.1204], ["C", 0.8333, 0.5, 0.1204], ["C", 0.0, 0.8333, 0.1204], ["C", 0.0, 0.3333, 0.1204], ["Si", 0.1667, 0.6667, 0.1604], ["Si", 0.3333, 0.0, 0.1604], ["Si", 0.1667, 0.1667, 0.1604], ["Si", 0.3333, 0.5, 0.1604], ["Si", 0.5, 0.8333, 0.1604], ["Si", 0.5, 0.3333, 0.1604], ["Si", 0.6667, 0.6667, 0.1604], ["Si", 0.8333, 0.0, 0.1604], ["Si", 0.6667, 0.1667, 0.1604], ["Si", 0.8333, 0.5, 0.1604], ["Si", 0.0, 0.8333, 0.1604], ["Si", 0.0, 0.3333, 0.1604], ["C", 1.0, 0.5, 0.1737], ["C", 0.1667, 0.8333, 0.1737], ["C", 0.0, 0.0, 0.1737], ["C", 0.1667, 0.3333, 0.1737], ["C", 0.3333, 0.6667, 0.1737], ["C", 0.3333, 0.1667, 0.1737], ["C", 0.5, 0.5, 0.1737], ["C", 0.6667, 0.8333, 0.1737], ["C", 0.5, 1.0, 0.1737], ["C", 0.6667, 0.3333, 0.1737], ["C", 0.8333, 0.6667, 0.1737], ["C", 0.8333, 0.1667, 0.1737], ["Si", 1.0, 0.5, 0.2139], ["Si", 0.1667, 0.8333, 0.2139], ["Si", 0.0, 0.0, 0.2139], ["Si", 0.1667, 0.3333, 0.2139], ["Si", 0.3333, 0.6667, 0.2139], ["Si", 0.3333, 0.1667, 0.2139], ["Si", 0.5, 0.5, 0.2139], ["Si", 0.6667, 0.8333, 0.2139], ["Si", 0.5, 1.0, 0.2139], ["Si", 0.6667, 0.3333, 0.2139], ["Si", 0.8333, 0.6667, 0.2139], ["Si", 0.8333, 0.1667, 0.2139], ["C", 0.1667, 0.6667, 0.2273], ["C", 0.3333, 0.0, 0.2273], ["C", 0.1667, 0.1667, 0.2273], ["C", 0.3333, 0.5, 0.2273], ["C", 0.5, 0.8333, 0.2273], ["C", 0.5, 0.3333, 0.2273], ["C", 0.6667, 0.6667, 0.2273], ["C", 0.8333, 0.0, 0.2273], ["C", 0.6667, 0.1667, 0.2273], ["C", 0.8333, 0.5, 0.2273], ["C", 0.0, 0.8333, 0.2273], ["C", 0.0, 0.3333, 0.2273], ["H", 0.1667, 0.6667, 0.25], ["H", 0.3333, 0.0, 0.25], ["H", 0.1667, 0.1667, 0.25], ["H", 0.3333, 0.5, 0.25], ["H", 0.5, 0.8333, 0.25], ["H", 0.5, 0.3333, 0.25], ["H", 0.6667, 0.6667, 0.25], ["H", 0.8333, 0.0, 0.25], ["H", 0.6667, 0.1667, 0.25], ["H", 0.8333, 0.5, 0.25], ["H", 0.0, 0.8333, 0.25], ["H", 0.0, 0.3333, 0.25], ["O", 0.9775, 0.5126, 0.9673], ["Hf", 0.5092, 0.8244, 0.6432], ["O", 0.671, 0.8351, 0.9647], ["O", 0.6844, 0.5126, 0.9199], ["O", 0.944, 0.2274, 0.7159], ["O", 0.6288, 0.1699, 0.8004], ["O", 0.3498, 0.6723, 0.9674], ["Ca", 0.0607, 0.4931, 0.8725], ["Ca", 0.4961, 0.8088, 0.8735], ["O", 0.6728, 0.3522, 0.6158], ["Hf", 0.2553, 0.5677, 0.8146], ["Hf", 0.2637, 0.7055, 0.7594], ["Ca", 0.5434, 0.298, 0.8231], ["O", 0.8745, 0.3253, 0.9093], ["O", 0.952, 0.675, 0.6726], ["O", 0.9239, 0.5904, 0.8838], ["O", 0.8779, 0.3911, 0.7773], ["O", 0.5165, 0.659, 0.6633], ["O", 0.0079, 0.8529, 0.7551], ["O", 0.8208, 0.6612, 0.6171], ["O", 0.6954, 0.8009, 0.7802], ["Ca", 0.1513, 0.1984, 0.7054], ["O", 0.1466, 0.6653, 0.7957], ["Hf", 0.3433, 0.584, 0.6903], ["O", 0.3448, 0.1824, 0.9638], ["O", 0.0549, 0.4025, 0.8277], ["O", 0.7553, 0.5024, 0.723], ["Hf", 0.3201, 0.8007, 0.9408], ["Ca", 0.8295, 0.8352, 0.6484], ["O", 0.6227, 0.7271, 0.8488], ["Ca", 0.0062, 0.2958, 0.6475], ["O", 0.4922, 0.4791, 0.7402], ["Hf", 0.5572, 0.4021, 0.706], ["O", 0.8458, 0.1899, 0.9644], ["O", 0.8664, 0.7613, 0.8183], ["O", 0.9826, 0.0827, 0.6711], ["O", 0.1507, 0.3457, 0.9641], ["Ca", 0.9301, 0.9497, 0.7886], ["Hf", 0.8133, 0.0309, 0.6995], ["Ca", 0.0086, 0.2833, 0.7612], ["Ca", 0.8301, 0.7299, 0.8662], ["O", 0.3473, 0.187, 0.6188], ["O", 0.565, 0.2322, 0.9067], ["O", 0.1763, 0.2119, 0.7535], ["O", 0.6215, 0.446, 0.665], ["O", 0.8263, 0.6805, 0.9661], ["O", 0.4952, 0.2045, 0.718], ["Hf", 0.3545, 0.3817, 0.7719], ["Hf", 0.9939, 0.7894, 0.7146], ["O", 0.2986, 0.6125, 0.8567], ["O", 0.5079, 0.5027, 0.9642], ["Ca", 0.4487, 0.5048, 0.8698], ["O", 0.6497, 0.3115, 0.9645], ["O", 0.8242, 0.1674, 0.6173], ["O", 0.3921, 0.6839, 0.727], ["Ca", 0.6314, 0.733, 0.7367], ["Hf", 0.9977, 0.3792, 0.9426], ["Ca", 0.1557, 0.6784, 0.6481], ["Hf", 0.4981, 0.3265, 0.9345], ["O", 0.4988, 0.9811, 0.6172], ["O", 0.6288, 0.4667, 0.8588], ["O", 0.6544, 0.9913, 0.6708], ["O", 0.3691, 0.3565, 0.9091], ["Hf", 0.8131, 0.5064, 0.6463], ["O", 0.9857, 0.5062, 0.6185], ["O", 0.5249, 0.6785, 0.9094], ["Ca", 0.6448, 0.1131, 0.9325], ["O", 0.355, 0.3918, 0.688], ["O", 0.768, 0.3063, 0.8512], ["O", 0.8276, 0.8433, 0.7049], ["O", 0.6645, 0.8281, 0.6163], ["O", 0.1931, 0.3489, 0.6182], ["Ca", 0.6503, 0.1716, 0.6436], ["O", 0.1668, 0.8251, 0.9629], ["O", 0.4158, 0.7406, 0.7928], ["O", 0.1621, 0.5766, 0.923], ["Ca", 0.2686, 0.0502, 0.7511], ["O", 0.1688, 0.8488, 0.6186], ["Hf", 0.8412, 0.2756, 0.813], ["O", 0.8587, 0.8091, 0.9119], ["Ca", 0.9424, 0.452, 0.7078], ["O", 0.2229, 0.4795, 0.7714], ["O", 0.4766, 0.9714, 0.9657], ["Ca", 0.1685, 0.0243, 0.6465], ["O", 0.4051, 0.481, 0.8126], ["Ca", 0.9286, 0.6318, 0.7835], ["Hf", 0.6873, 0.7018, 0.9344], ["O", 0.9937, 0.9887, 0.617], ["O", 0.868, 0.1202, 0.796], ["Ca", 0.6427, 0.318, 0.7628], ["O", 0.3412, 0.6766, 0.6174], ["O", 0.0895, 0.6695, 0.7318], ["O", 0.44, 0.9084, 0.9097], ["O", 0.4011, 0.2303, 0.7832], ["Ca", 0.9563, 0.6713, 0.9295], ["Ca", 0.5994, 0.9617, 0.7802], ["Ca", 0.4263, 0.4204, 0.6394], ["O", 0.6685, 0.9678, 0.7315], ["Ca", 0.3357, 0.5071, 0.9344], ["O", 0.1597, 0.9722, 0.7018], ["Ca", 0.4702, 0.9545, 0.7103], ["Hf", 0.647, 0.6579, 0.8104], ["O", 0.3596, 0.7842, 0.6738], ["Hf", 0.7316, 0.4004, 0.8846], ["O", 0.8319, 0.3534, 0.6666], ["O", 0.3766, 0.9173, 0.7537], ["O", 0.1422, 0.4924, 0.6785], ["O", 0.6697, 0.496, 0.7938]]}, "structure_after_r2scan": {"lattice_angstrom": [[9.228, 5.328, 0.0], [-9.228, 5.328, 0.0], [0.0, 0.0, 47.082]], "sites_fractional": [["Si", 0.9994, 0.5, 0.5832], ["Si", 0.1668, 0.8343, 0.584], ["Si", 0.999, 0.997, 0.583], ["Si", 0.1706, 0.3322, 0.584], ["Si", 0.3345, 0.6698, 0.5822], ["Si", 0.3324, 0.1652, 0.5844], ["Si", 0.502, 0.5023, 0.5729], ["Si", 0.6689, 0.836, 0.5813], ["Si", 0.4999, 0.9971, 0.5829], ["Si", 0.6706, 0.335, 0.5819], ["Si", 0.8346, 0.6648, 0.5822], ["Si", 0.8336, 0.1661, 0.5833], ["C", 0.1669, 0.6669, 0.5696], ["C", 0.3346, 0.0007, 0.5699], ["C", 0.1675, 0.1656, 0.5696], ["C", 0.3337, 0.5015, 0.5687], ["C", 0.5011, 0.833, 0.5683], ["C", 0.5002, 0.3328, 0.5692], ["C", 0.6699, 0.6689, 0.5681], ["C", 0.8347, 0.0007, 0.5687], ["C", 0.6658, 0.1659, 0.5692], ["C", 0.8346, 0.5, 0.5683], ["C", 0.9999, 0.8314, 0.569], ["C", 0.0031, 0.3341, 0.5701], ["Si", 0.1664, 0.6671, 0.5293], ["Si", 0.3329, 0.9998, 0.5295], ["Si", 0.166, 0.1656, 0.5295], ["Si", 0.3322, 0.5001, 0.5278], ["Si", 0.5001, 0.834, 0.5286], ["Si", 0.4995, 0.332, 0.528], ["Si", 0.6682, 0.668, 0.5275], ["Si", 0.8337, 0.0008, 0.529], ["Si", 0.6668, 0.1663, 0.5291], ["Si", 0.8346, 0.5001, 0.5287], ["Si", 0.0005, 0.8328, 0.5292], ["Si", 0.0003, 0.3329, 0.5296], ["C", 0.1667, 0.5, 0.5153], ["C", 0.3333, 0.8333, 0.5153], ["C", 0.1667, 1.0, 0.5153], ["C", 0.3333, 0.3333, 0.5153], ["C", 0.5, 0.6667, 0.5153], ["C", 0.5, 0.1667, 0.5153], ["C", 0.6667, 0.5, 0.5153], ["C", 0.8333, 0.8333, 0.5153], ["C", 0.6667, 1.0, 0.5153], ["C", 0.8333, 0.3333, 0.5153], ["C", 0.0, 0.6667, 0.5153], ["C", 0.0, 0.1667, 0.5153], ["Si", 0.1667, 0.5, 0.4751], ["Si", 0.3333, 0.8333, 0.4751], ["Si", 0.1667, 1.0, 0.4751], ["Si", 0.3333, 0.3333, 0.4751], ["Si", 0.5, 0.6667, 0.4751], ["Si", 0.5, 0.1667, 0.4751], ["Si", 0.6667, 0.5, 0.4751], ["Si", 0.8333, 0.8333, 0.4751], ["Si", 0.6667, 1.0, 0.4751], ["Si", 0.8333, 0.3333, 0.4751], ["Si", 0.0, 0.6667, 0.4751], ["Si", 0.0, 0.1667, 0.4751], ["C", 0.1667, 0.6667, 0.4617], ["C", 0.3333, 0.0, 0.4617], ["C", 0.1667, 0.1667, 0.4617], ["C", 0.3333, 0.5, 0.4617], ["C", 0.5, 0.8333, 0.4617], ["C", 0.5, 0.3333, 0.4617], ["C", 0.6667, 0.6667, 0.4617], ["C", 0.8333, 0.0, 0.4617], ["C", 0.6667, 0.1667, 0.4617], ["C", 0.8333, 0.5, 0.4617], ["C", 0.0, 0.8333, 0.4617], ["C", 0.0, 0.3333, 0.4617], ["Si", 0.1667, 0.6667, 0.4216], ["Si", 0.3333, 0.0, 0.4216], ["Si", 0.1667, 0.1667, 0.4216], ["Si", 0.3333, 0.5, 0.4216], ["Si", 0.5, 0.8333, 0.4216], ["Si", 0.5, 0.3333, 0.4216], ["Si", 0.6667, 0.6667, 0.4216], ["Si", 0.8333, 0.0, 0.4216], ["Si", 0.6667, 0.1667, 0.4216], ["Si", 0.8333, 0.5, 0.4216], ["Si", 0.0, 0.8333, 0.4216], ["Si", 0.0, 0.3333, 0.4216], ["C", 1.0, 0.5, 0.4084], ["C", 0.1667, 0.8333, 0.4084], ["C", 0.0, 0.0, 0.4084], ["C", 0.1667, 0.3333, 0.4084], ["C", 0.3333, 0.6667, 0.4084], ["C", 0.3333, 0.1667, 0.4084], ["C", 0.5, 0.5, 0.4084], ["C", 0.6667, 0.8333, 0.4084], ["C", 0.5, 1.0, 0.4084], ["C", 0.6667, 0.3333, 0.4084], ["C", 0.8333, 0.6667, 0.4084], ["C", 0.8333, 0.1667, 0.4084], ["Si", 1.0, 0.5, 0.3681], ["Si", 0.1667, 0.8333, 0.3681], ["Si", 0.0, 0.0, 0.3681], ["Si", 0.1667, 0.3333, 0.3681], ["Si", 0.3333, 0.6667, 0.3681], ["Si", 0.3333, 0.1667, 0.3681], ["Si", 0.5, 0.5, 0.3681], ["Si", 0.6667, 0.8333, 0.3681], ["Si", 0.5, 1.0, 0.3681], ["Si", 0.6667, 0.3333, 0.3681], ["Si", 0.8333, 0.6667, 0.3681], ["Si", 0.8333, 0.1667, 0.3681], ["C", 0.1667, 0.6667, 0.3547], ["C", 0.3333, 0.0, 0.3547], ["C", 0.1667, 0.1667, 0.3547], ["C", 0.3333, 0.5, 0.3547], ["C", 0.5, 0.8333, 0.3547], ["C", 0.5, 0.3333, 0.3547], ["C", 0.6667, 0.6667, 0.3547], ["C", 0.8333, 0.0, 0.3547], ["C", 0.6667, 0.1667, 0.3547], ["C", 0.8333, 0.5, 0.3547], ["C", 0.0, 0.8333, 0.3547], ["C", 0.0, 0.3333, 0.3547], ["H", 0.1667, 0.6667, 0.332], ["H", 0.3333, 0.0, 0.332], ["H", 0.1667, 0.1667, 0.332], ["H", 0.3333, 0.5, 0.332], ["H", 0.5, 0.8333, 0.332], ["H", 0.5, 0.3333, 0.332], ["H", 0.6667, 0.6667, 0.332], ["H", 0.8333, 0.0, 0.332], ["H", 0.6667, 0.1667, 0.332], ["H", 0.8333, 0.5, 0.332], ["H", 0.0, 0.8333, 0.332], ["H", 0.0, 0.3333, 0.332], ["Si", 0.9939, 0.5025, 0.0016], ["Si", 0.1675, 0.8324, 0.9982], ["Si", 0.9991, 0.9994, 0.0063], ["Si", 0.1629, 0.3355, 0.999], ["Si", 0.3363, 0.6653, 0.0015], ["Si", 0.3367, 0.1681, 0.9979], ["Si", 0.5015, 0.4981, 0.9991], ["Si", 0.6645, 0.8304, 0.9987], ["Si", 0.4954, 0.9941, 0.9998], ["Si", 0.6623, 0.3279, 0.9986], ["Si", 0.8268, 0.6642, 0.9999], ["Si", 0.8333, 0.1699, 0.9992], ["C", 0.1666, 0.6671, 0.0131], ["C", 0.3306, 0.9992, 0.0124], ["C", 0.1668, 0.1681, 0.0118], ["C", 0.3327, 0.4963, 0.0129], ["C", 0.5011, 0.8326, 0.014], ["C", 0.4992, 0.3322, 0.0132], ["C", 0.6638, 0.6661, 0.0136], ["C", 0.8321, 0.0005, 0.0124], ["C", 0.6643, 0.1624, 0.0127], ["C", 0.8273, 0.4985, 0.0137], ["C", 1.0, 0.8317, 0.0124], ["C", 0.9982, 0.3351, 0.0135], ["Si", 0.1671, 0.6672, 0.0533], ["Si", 0.3331, 0.9999, 0.0528], ["Si", 0.1675, 0.1676, 0.0535], ["Si", 0.3333, 0.4992, 0.0532], ["Si", 0.5005, 0.8331, 0.0535], ["Si", 0.5004, 0.3332, 0.0529], ["Si", 0.6652, 0.6657, 0.0532], ["Si", 0.8322, 1.0, 0.0537], ["Si", 0.6661, 0.166, 0.0529], ["Si", 0.8309, 0.499, 0.0534], ["Si", 0.0004, 0.8326, 0.0538], ["Si", 0.9996, 0.334, 0.0534], ["C", 0.1667, 0.5, 0.0667], ["C", 0.3333, 0.8333, 0.0667], ["C", 0.1667, 1.0, 0.0667], ["C", 0.3333, 0.3333, 0.0667], ["C", 0.5, 0.6667, 0.0667], ["C", 0.5, 0.1667, 0.0667], ["C", 0.6667, 0.5, 0.0667], ["C", 0.8333, 0.8333, 0.0667], ["C", 0.6667, 1.0, 0.0667], ["C", 0.8333, 0.3333, 0.0667], ["C", 0.0, 0.6667, 0.0667], ["C", 0.0, 0.1667, 0.0667], ["Si", 0.1667, 0.5, 0.107], ["Si", 0.3333, 0.8333, 0.107], ["Si", 0.1667, 1.0, 0.107], ["Si", 0.3333, 0.3333, 0.107], ["Si", 0.5, 0.6667, 0.107], ["Si", 0.5, 0.1667, 0.107], ["Si", 0.6667, 0.5, 0.107], ["Si", 0.8333, 0.8333, 0.107], ["Si", 0.6667, 1.0, 0.107], ["Si", 0.8333, 0.3333, 0.107], ["Si", 0.0, 0.6667, 0.107], ["Si", 0.0, 0.1667, 0.107], ["C", 0.1667, 0.6667, 0.1204], ["C", 0.3333, 0.0, 0.1204], ["C", 0.1667, 0.1667, 0.1204], ["C", 0.3333, 0.5, 0.1204], ["C", 0.5, 0.8333, 0.1204], ["C", 0.5, 0.3333, 0.1204], ["C", 0.6667, 0.6667, 0.1204], ["C", 0.8333, 0.0, 0.1204], ["C", 0.6667, 0.1667, 0.1204], ["C", 0.8333, 0.5, 0.1204], ["C", 0.0, 0.8333, 0.1204], ["C", 0.0, 0.3333, 0.1204], ["Si", 0.1667, 0.6667, 0.1604], ["Si", 0.3333, 0.0, 0.1604], ["Si", 0.1667, 0.1667, 0.1604], ["Si", 0.3333, 0.5, 0.1604], ["Si", 0.5, 0.8333, 0.1604], ["Si", 0.5, 0.3333, 0.1604], ["Si", 0.6667, 0.6667, 0.1604], ["Si", 0.8333, 0.0, 0.1604], ["Si", 0.6667, 0.1667, 0.1604], ["Si", 0.8333, 0.5, 0.1604], ["Si", 0.0, 0.8333, 0.1604], ["Si", 0.0, 0.3333, 0.1604], ["C", 1.0, 0.5, 0.1737], ["C", 0.1667, 0.8333, 0.1737], ["C", 0.0, 0.0, 0.1737], ["C", 0.1667, 0.3333, 0.1737], ["C", 0.3333, 0.6667, 0.1737], ["C", 0.3333, 0.1667, 0.1737], ["C", 0.5, 0.5, 0.1737], ["C", 0.6667, 0.8333, 0.1737], ["C", 0.5, 1.0, 0.1737], ["C", 0.6667, 0.3333, 0.1737], ["C", 0.8333, 0.6667, 0.1737], ["C", 0.8333, 0.1667, 0.1737], ["Si", 1.0, 0.5, 0.2139], ["Si", 0.1667, 0.8333, 0.2139], ["Si", 0.0, 0.0, 0.2139], ["Si", 0.1667, 0.3333, 0.2139], ["Si", 0.3333, 0.6667, 0.2139], ["Si", 0.3333, 0.1667, 0.2139], ["Si", 0.5, 0.5, 0.2139], ["Si", 0.6667, 0.8333, 0.2139], ["Si", 0.5, 1.0, 0.2139], ["Si", 0.6667, 0.3333, 0.2139], ["Si", 0.8333, 0.6667, 0.2139], ["Si", 0.8333, 0.1667, 0.2139], ["C", 0.1667, 0.6667, 0.2273], ["C", 0.3333, 0.0, 0.2273], ["C", 0.1667, 0.1667, 0.2273], ["C", 0.3333, 0.5, 0.2273], ["C", 0.5, 0.8333, 0.2273], ["C", 0.5, 0.3333, 0.2273], ["C", 0.6667, 0.6667, 0.2273], ["C", 0.8333, 0.0, 0.2273], ["C", 0.6667, 0.1667, 0.2273], ["C", 0.8333, 0.5, 0.2273], ["C", 0.0, 0.8333, 0.2273], ["C", 0.0, 0.3333, 0.2273], ["H", 0.1667, 0.6667, 0.25], ["H", 0.3333, 0.0, 0.25], ["H", 0.1667, 0.1667, 0.25], ["H", 0.3333, 0.5, 0.25], ["H", 0.5, 0.8333, 0.25], ["H", 0.5, 0.3333, 0.25], ["H", 0.6667, 0.6667, 0.25], ["H", 0.8333, 0.0, 0.25], ["H", 0.6667, 0.1667, 0.25], ["H", 0.8333, 0.5, 0.25], ["H", 0.0, 0.8333, 0.25], ["H", 0.0, 0.3333, 0.25], ["O", 0.9759, 0.5056, 0.967], ["Hf", 0.5107, 0.817, 0.6428], ["O", 0.6729, 0.8324, 0.9645], ["O", 0.6838, 0.506, 0.9192], ["O", 0.9513, 0.209, 0.7165], ["O", 0.6264, 0.14, 0.8021], ["O", 0.3511, 0.6687, 0.9671], ["Ca", 0.0604, 0.4795, 0.8722], ["Ca", 0.4948, 0.7915, 0.8732], ["O", 0.6718, 0.3439, 0.6162], ["Hf", 0.255, 0.5446, 0.8144], ["Hf", 0.2667, 0.6818, 0.759], ["Ca", 0.5425, 0.2689, 0.8246], ["O", 0.874, 0.3145, 0.9094], ["O", 0.9605, 0.6746, 0.6707], ["O", 0.9243, 0.5797, 0.8841], ["O", 0.8717, 0.358, 0.7765], ["O", 0.5142, 0.6432, 0.6602], ["O", 0.9948, 0.8221, 0.7559], ["O", 0.8162, 0.6529, 0.6168], ["O", 0.6895, 0.7658, 0.7821], ["Ca", 0.1601, 0.1794, 0.7062], ["O", 0.1429, 0.6372, 0.7945], ["Hf", 0.3498, 0.5712, 0.6893], ["O", 0.3437, 0.1796, 0.9639], ["O", 0.0536, 0.3811, 0.8279], ["O", 0.7765, 0.5202, 0.7213], ["Hf", 0.321, 0.7967, 0.9409], ["Ca", 0.8286, 0.8256, 0.6481], ["O", 0.6239, 0.7101, 0.8492], ["Ca", 0.0103, 0.279, 0.6478], ["O", 0.499, 0.4466, 0.7422], ["Hf", 0.5741, 0.394, 0.7061], ["O", 0.8456, 0.1852, 0.9645], ["O", 0.8661, 0.7306, 0.8195], ["O", 0.9892, 0.0675, 0.6716], ["O", 0.1514, 0.3418, 0.9642], ["Ca", 0.9219, 0.9179, 0.7906], ["Hf", 0.8178, 0.012, 0.7004], ["Ca", 0.0106, 0.2558, 0.7622], ["Ca", 0.8315, 0.7196, 0.8673], ["O", 0.3432, 0.1776, 0.6189], ["O", 0.566, 0.2236, 0.9069], ["O", 0.1781, 0.1852, 0.7543], ["O", 0.6297, 0.4403, 0.6651], ["O", 0.8263, 0.6749, 0.966], ["O", 0.5354, 0.2006, 0.7156], ["Hf", 0.3557, 0.3532, 0.773], ["Hf", 0.9852, 0.7603, 0.7149], ["O", 0.2981, 0.5939, 0.8565], ["O", 0.5095, 0.4993, 0.964], ["Ca", 0.4483, 0.4886, 0.8706], ["O", 0.6504, 0.3094, 0.9646], ["O", 0.8275, 0.1653, 0.6173], ["O", 0.3986, 0.6593, 0.727], ["Ca", 0.6375, 0.7081, 0.7378], ["Hf", 0.9987, 0.3728, 0.9425], ["Ca", 0.16, 0.6689, 0.6481], ["Hf", 0.4993, 0.3193, 0.9347], ["O", 0.5027, 0.9793, 0.6177], ["O", 0.6293, 0.4532, 0.8578], ["O", 0.6624, 0.9787, 0.671], ["O", 0.3668, 0.3459, 0.9097], ["Hf", 0.8209, 0.502, 0.6458], ["O", 0.9874, 0.504, 0.6179], ["O", 0.5254, 0.6671, 0.9093], ["Ca", 0.6479, 0.1041, 0.9323], ["O", 0.3675, 0.3809, 0.6888], ["O", 0.7704, 0.2953, 0.8512], ["O", 0.8264, 0.8239, 0.7045], ["O", 0.6666, 0.8248, 0.6159], ["O", 0.1983, 0.348, 0.6179], ["Ca", 0.6566, 0.1662, 0.645], ["O", 0.1665, 0.8209, 0.9628], ["O", 0.4124, 0.719, 0.7928], ["O", 0.1611, 0.5701, 0.923], ["Ca", 0.2458, 0.0065, 0.7545], ["O", 0.1683, 0.8391, 0.6183], ["Hf", 0.8405, 0.2523, 0.8133], ["O", 0.8599, 0.804, 0.9123], ["Ca", 0.9495, 0.43, 0.7084], ["O", 0.2261, 0.4537, 0.7715], ["O", 0.4761, 0.9688, 0.9654], ["Ca", 0.1648, 0.0077, 0.6464], ["O", 0.405, 0.4563, 0.8134], ["Ca", 0.9246, 0.6016, 0.7826], ["Hf", 0.6885, 0.6957, 0.9347], ["O", 0.9946, 0.9855, 0.617], ["O", 0.868, 0.0946, 0.7977], ["Ca", 0.6316, 0.28, 0.7639], ["O", 0.341, 0.6752, 0.6169], ["O", 0.0923, 0.6483, 0.7316], ["O", 0.4413, 0.8963, 0.9093], ["O", 0.3972, 0.1981, 0.7846], ["Ca", 0.957, 0.6634, 0.9301], ["Ca", 0.6004, 0.9343, 0.7812], ["Ca", 0.4304, 0.4043, 0.6404], ["O", 0.675, 0.947, 0.7327], ["Ca", 0.3361, 0.5007, 0.9346], ["O", 0.1574, 0.9518, 0.7049], ["Ca", 0.4788, 0.9431, 0.711], ["Hf", 0.6478, 0.6241, 0.8126], ["O", 0.3652, 0.7737, 0.6743], ["Hf", 0.733, 0.3902, 0.8845], ["O", 0.8425, 0.3506, 0.6664], ["O", 0.3776, 0.8953, 0.7535], ["O", 0.1482, 0.4775, 0.6783], ["O", 0.668, 0.4621, 0.7945]]}, "definitions": "The barrier for holes is the channel's valence edge less the insulator's, and that for electrons is the insulator's conduction edge less the channel's. By our own rule, the glass's valence edge passes over one filled level for every 20 anions, which in oxides usually puts it 0.2 to 0.7 eV under the highest, and with nitrogen can put it further. Its conduction edge passes over up to as many empty levels that are spread over fewer than ten atoms.", "run_times": ["r²SCAN and HSE06 on the channel's crystal (8 atoms): 8 s on 16 vCPUs (Intel Xeon).", "melt, quench and vibrations of the glass with PET-MAD, 6 runs (108 atoms): 1,564 to 2,542 s each on 4 vCPUs (AMD EPYC).", "r²SCAN relaxation of the glass in the DFT code, 6 runs (108 atoms): 190 to 633 s each on 16 vCPUs (AMD EPYC, Intel Xeon).", "levels of the glass in the DFT code, once with HSE06 and twice with dielectric-dependent PBE0, 6 runs (108 atoms): 453 to 905 s each on 16 vCPUs (AMD EPYC, Intel Xeon).", "melt and quench of the insulator on the channel with PET-MAD, 10 runs (276 atoms): 727 to 1,948 s each on 16 vCPUs (AMD EPYC, Intel Xeon).", "r²SCAN relaxation of the stack in the DFT code, 10 runs (372 atoms): 219 to 561 s each on 16 vCPUs (AMD EPYC, Intel Xeon)."]}